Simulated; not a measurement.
{"reaction": "Ir(MeCp)(cod) → Ir(cod) + MeCp", "what": "Loss of MeCp from (1,5-cyclooctadiene)(methylcyclopentadienyl)iridium as a radical, in the gas", "ligands": {"MeCp": "methylcyclopentadienyl", "cod": "1,5-cyclooctadiene"}, "about": "Each species is calculated as one uncharged molecule in vacuum, in its lowest form found, whatever its form in a real solid, liquid or vapour. Molecules are chosen to fill series, and some have never been made.", "series": ["Loss of MeCp from M(MeCp)(cod) as a radical, in the gas", "Loss of X from Ir(cod)X as a radical, in the gas", "Loss of MeCp from Ir(MeCp)Z (Z neutral) as a radical, in the gas"], "method": {"program": "The DFT code, in Gaussian basis sets, with all electrons and scalar relativity (X2C).", "structures": "Shapes, conformers and spins were searched with the learned potential OrbMol-v2. The lowest few of each spin were then relaxed in PBE0-D3(BJ), which also gave the harmonic vibrations. That used x2c-TZVPPall on C and H, and the energies' basis on other atoms.", "energies": "Single points on those structures, each with a search for lower electronic states, in x2c-TZVPPall (quadruple zeta from K on) with added diffuse functions, and with no counterpoise correction. Open shells are unrestricted, and so is a singlet where that lowers it. Each species has the spin that is lowest in ωB97M-V, which is the main method. ωB97M(2) is a double hybrid. Its second-order term can fail badly for a partly filled d shell, above all in the first row.", "CCSD(T)": "On restricted Hartree–Fock orbitals, in x2c-TZVPPall, plus MP2's change on going to x2c-QZVPPall with added diffuse functions. Hf to Hg instead have cc-pwCVTZ-PP and cc-pwCVQZ-PP, with core potentials. The valence is correlated, with any shells just under it, and the rest is frozen. It isn't extrapolated to a complete basis.", "thermal_terms": "An ideal gas at 1 bar, of rigid rotors with PBE0-D3(BJ)'s unscaled harmonic vibrations. The entropy of modes under about 100 cm⁻¹ is damped by Grimme's formula. Only one conformer counts, so entropies and free energies of floppy molecules are rough. All the methods share these terms, and the spin–orbit shift.", "charges_and_bond_orders": "Intrinsic charges and spin populations come from the DFT code's own form of intrinsic atomic orbitals, and bond orders are Wiberg–Mayer indices in similar orbitals.", "spin_orbit_coupling": "Its shift is that of self-consistent two-component PBE0, in a triple-zeta basis with spin–orbit core potentials on heavy atoms. A light degenerate radical has its first-order lowering instead, and a free F, Cl or Br atom has its hydride's shift plus that lowering (an atom's from the DFT code's built-in PBE atom)."}, "check_against_measurements": "This reaction counts as unchecked, as the check had too few cases like it. On 30 measured transition metals' bond enthalpies (nearly all to F, Cl or methyl, and none of them to Zr or Hf), ωB97M-V is off by a mean of 18 kJ/mol (4.8%), and passes the marks that were set beforehand.", "check_of_the_search": "Of 139 random reactions that were searched again, with 2.5 times the effort and other random starts, 0 of 263 species and 2 of 32 saddles came out over 4 kJ/mol lower. The largest fall in a barrier was 41 kJ/mol (13%). The reaction enthalpies moved by a mean of 0.1 kJ/mol (0.04%). That leaves out 1 whose repeat hadn't ended.", "doubts": ["Some of these results are doubtful; see the notes after them."], "products_less_reactants": {"enthalpy_at_298_K_kJ_per_mol": {"ωB97M-V": 476.9, "PBE0-D3(BJ)": 461.8, "r²SCAN-D4": 444.4, "ωB97M(2)": 512.2, "CCSD(T)": 481.8}, "agreement": "The 5 values agree on its sign. They span 68 kJ/mol, or 14% of ωB97M-V's.", "its_parts_kJ_per_mol": {"ωB97M-V electronic energy": 499.0, "spin–orbit shift": -5.2, "PBE0-D3(BJ) zero-point energy": -20.0, "heating to 298 K": 3.1}, "PBE0-D3(BJ)_entropy_at_298_K_J_per_mol_K": 218, "ωB97M-V_Gibbs_energy_at_1_bar_kJ_per_mol": {"298 K": 412, "500 K": 367, "700 K": 322}, "D3(BJ)_dispersion's_part_of_PBE0's_value_kJ_per_mol": 26.8}, "the_broken_bond_in_PBE0-D3(BJ)": {"ligand": "MeCp", "binds": "by 5 of its 5 possible donor atoms", "distances_Å": {"Ir–C": [2.183, 2.233, 2.249, 2.25, 2.278]}, "sum_of_those_bonds'_orders": 1.24, "ligand's_intrinsic_charge_e": -0.36, "ligand's_Bader_charge_e": -0.23, "electronic_energy_to_part_the_unrelaxed_fragments_kJ_per_mol": 523, "their_relaxation_afterwards_kJ_per_mol": {"the rest": -19, "the ligand": -19}}, "ceilings_on_the_rate": {"method": "A rough ceiling, as no path was searched: the equilibrium constant, times the rate at which the two products would rejoin if every collision of hard spheres 5 Å across did so, and at most kT/h. A barrier to rejoining, a change of spin or the need to line up makes the real rate lower, perhaps by powers of ten. It's the forward rate alone, in the high-pressure limit, so a small molecule at a reactor's pressure can be far slower, and a surface far faster. The rates aren't checked against measurements, and an error of 10 kJ/mol changes one 8-fold at 300 °C. The methods share their entropies, whose error can be tenfold too, and isn't in the spread.", "200 °C": {"log10_of_the_rate_per_s": {"ωB97M-V": -31.5, "PBE0-D3(BJ)": -29.8, "r²SCAN-D4": -27.9, "ωB97M(2)": -35.4, "CCSD(T)": -32.0}, "spread_across_methods_in_powers_of_ten": 7.5, "in_ωB97M-V": {"set_by": "the products' parting", "ΔH_kJ_per_mol": 477, "log10_of_the_prefactor_of_exp(−ΔH/RT)_per_s": 21.1}}, "300 °C": {"log10_of_the_rate_per_s": {"ωB97M-V": -22.3, "PBE0-D3(BJ)": -20.9, "r²SCAN-D4": -19.3, "ωB97M(2)": -25.5, "CCSD(T)": -22.7}, "spread_across_methods_in_powers_of_ten": 6.2, "in_ωB97M-V": {"set_by": "the products' parting", "ΔH_kJ_per_mol": 476, "log10_of_the_prefactor_of_exp(−ΔH/RT)_per_s": 21.1}}, "400 °C": {"log10_of_the_rate_per_s": {"ωB97M-V": -15.8, "PBE0-D3(BJ)": -14.7, "r²SCAN-D4": -13.3, "ωB97M(2)": -18.6, "CCSD(T)": -16.2}, "spread_across_methods_in_powers_of_ten": 5.3, "in_ωB97M-V": {"set_by": "the products' parting", "ΔH_kJ_per_mol": 475, "log10_of_the_prefactor_of_exp(−ΔH/RT)_per_s": 21.1}}}, "species": [{"species": "Ir(MeCp)(cod)", "name": "(1,5-cyclooctadiene)(methylcyclopentadienyl)iridium", "formula": "C14H19Ir", "spin": "singlet", "spins_tried": ["singlet", "triplet"], "starts_relaxed": {"by the learned potential": 54, "by DFT, until clearly higher": 5}, "in_PBE0-D3(BJ)": {"bonds_to_the_centre": [{"ligand": "MeCp", "count": 1, "binds": "by 5 of its 5 possible donor atoms", "distances_Å": {"Ir–C": [2.183, 2.233, 2.249, 2.25, 2.278]}, "sum_of_those_bonds'_orders": 1.24, "ligand's_intrinsic_charge_e": -0.36}, {"ligand": "cod", "count": 1, "binds": "by 4 of its 4 possible donor atoms", "distances_Å": {"Ir–C": [2.093, 2.097, 2.099, 2.107]}, "sum_of_those_bonds'_orders": 2.27, "ligand's_intrinsic_charge_e": -0.47}], "angles_degrees": {"MeCp–Ir–cod": [179]}, "centre's_charge_e": {"intrinsic": 0.82, "Bader": 0.56}, "dipole_moment_D": 1.29, "highest_filled_level_eV": -5.58, "orbital_gap_eV": 5.38, "zero_point_energy_kJ_per_mol": 775.9, "entropy_at_298_K_J_per_mol_K": 486, "strongest_harmonic_infrared_bands_[cm⁻¹,km/mol]": [[3008, 136], [3051, 51], [3061, 101], [3113, 65], [3135, 102]], "atoms_Å": "Ir 0.000 0.000 0.000; C -1.849 0.010 -1.281; C -1.508 -1.358 -1.034; C -1.210 -2.384 -2.071; C -1.573 -1.567 0.366; C -1.921 -0.324 0.984; C -2.137 0.645 -0.048; H -1.891 0.470 -2.257; H -0.723 -1.937 -2.939; H -2.131 -2.859 -2.418; H -0.556 -3.162 -1.679; H -1.385 -2.501 0.873; H -2.071 -0.167 2.041; H -2.453 1.666 0.088; C 1.756 2.347 0.798; C 2.321 1.951 -0.564; C 1.443 0.908 -1.237; C 1.700 -0.497 -1.123; C 2.825 -1.079 -0.300; C 2.819 -0.531 1.124; C 1.417 -0.116 1.544; C 0.942 1.230 1.407; H 2.550 2.672 1.483; H 1.090 3.205 0.672; H 2.396 2.831 -1.206; H 3.339 1.567 -0.468; H 1.000 1.235 -2.174; H 1.435 -1.103 -1.987; H 3.795 -0.916 -0.790; H 2.678 -2.161 -0.267; H 3.497 0.321 1.219; H 3.195 -1.287 1.816; H 1.020 -0.673 2.389; H 0.242 1.569 2.167"}}, {"species": "Ir(cod)", "name": "(1,5-cyclooctadiene)iridium", "formula": "C8H12Ir", "spin": "doublet", "⟨S²⟩_in_ωB97M-V": 0.758, "spins_tried": ["doublet", "quartet"], "starts_relaxed": {"by the learned potential": 46, "by DFT, until clearly higher": 2}, "in_PBE0-D3(BJ)": {"bonds_to_the_centre": [{"ligand": "cod", "count": 1, "binds": "by 4 of its 4 possible donor atoms", "distances_Å": {"Ir–C": [2.071, 2.071, 2.076, 2.076]}, "sum_of_those_bonds'_orders": 2.64, "ligand's_intrinsic_charge_e": -0.36}], "centre's_charge_e": {"intrinsic": 0.36, "Bader": 0.21}, "centre's_intrinsic_spin_population": 0.77, "dipole_moment_D": 0.17, "highest_filled_level_eV": -4.31, "orbital_gap_eV": 2.79, "zero_point_energy_kJ_per_mol": 474.8, "entropy_at_298_K_J_per_mol_K": 383, "strongest_harmonic_infrared_bands_[cm⁻¹,km/mol]": [[387, 34], [3019, 80], [3063, 71], [3108, 66], [3117, 54]], "atoms_Å": "Ir 0.000 0.000 0.000; C 2.768 0.505 0.814; C 1.932 1.067 1.983; C 0.456 0.720 1.887; C -0.498 1.578 1.253; C -0.142 2.872 0.560; C 1.035 2.747 -0.432; C 1.162 1.361 -1.040; C 1.993 0.344 -0.472; H 3.146 -0.483 1.089; H 3.653 1.137 0.660; H 2.336 0.684 2.922; H 2.038 2.153 2.032; H 0.074 0.077 2.680; H -1.521 1.530 1.624; H 0.078 3.660 1.291; H -1.031 3.201 0.017; H 1.973 3.004 0.065; H 0.905 3.484 -1.226; H 1.001 1.306 -2.117; H 2.407 -0.391 -1.161"}}, {"species": "MeCp", "name": "methylcyclopentadienyl radical", "formula": "C6H7", "smiles": "CC1=CC=C[CH]1", "spin": "doublet", "⟨S²⟩_in_ωB97M-V": 0.765}], "notes_on_the_results": {"doubts": ["The reaction energy by ωB97M(2) lies 35 kJ/mol outside the range of ωB97M-V, PBE0-D3(BJ) and r²SCAN-D4. Either side may be wrong, as where one determinant describes a species badly."]}, "run_times": ["search over shapes, conformers and spins, with the learned potential OrbMol-v2, 3 runs (13 to 34 atoms): 31 to 262 s each on 4 vCPUs (AMD EPYC).", "PBE0-D3(BJ) relaxations and vibrations, in the DFT code (34 atoms): 863 s on 16 vCPUs (AMD EPYC).", "single points in four functionals, with PBE0's charges and bond orders, in the DFT code (34 atoms): 318 s on 16 vCPUs (AMD EPYC).", "PBE0-D3(BJ) relaxations and vibrations, in the DFT code (21 atoms): 680 s on 8 vCPUs (AMD EPYC).", "single points in four functionals, with PBE0's charges and bond orders, in the DFT code (21 atoms): 420 s on 8 vCPUs (AMD EPYC).", "PBE0-D3(BJ) relaxations and vibrations, in the DFT code (13 atoms): 57 s on 4 vCPUs (AMD EPYC).", "single points in four functionals, with PBE0's charges and bond orders, in the DFT code (13 atoms): 67 s on 4 vCPUs (AMD EPYC).", "PBE0 single points without and with spin–orbit coupling, in the DFT code (34 atoms): 23 s on 16 vCPUs (AMD EPYC).", "CCSD(T) in a triple-zeta basis, and MP2 in a quadruple-zeta one, in the DFT code, 2 runs (21 to 34 atoms): 105 to 161 s each on one H200.", "PBE0 single points without and with spin–orbit coupling, in the DFT code (21 atoms): 120 s on 8 vCPUs (AMD EPYC).", "PBE0 single points without and with spin–orbit coupling, in the DFT code (13 atoms): 19 s on 4 vCPUs (AMD EPYC).", "CCSD(T) in a triple-zeta basis, and MP2 in a quadruple-zeta one, in the DFT code (13 atoms): 118 s on 16 vCPUs (AMD EPYC).", "PBE0-D3(BJ) single points of the two unrelaxed fragments, in the DFT code (21 atoms): 18 s on 16 vCPUs (AMD EPYC)."]}